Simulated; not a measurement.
{"material": "amorphous SiO₂/largely crystalline HfO₂ with an oxide layer of 75% Gd and 25% Ba", "family": "dipole layers between amorphous silica and largely crystalline hafnia", "design": {"dopant": "Ba", "codopant": "Gd", "share": 75}, "added_cations_1e14_per_cm2": {"Ba": 1.81, "Gd": 5.44}, "method": "Learned potentials made this structure. NEP89 quenched the two films, and PET-MAD relaxed them, and then, with every mass set to 25 u, melted the middle of the stack at 5000 K, held it at 3200 K for 4.5 ps, cooled it to 1400 K in 9 ps and then to 100 K, and relaxed it. r²SCAN in VASP at 420 eV (PAW, Γ point, dipole correction) then relaxed it for up to 12 steps, towards 0.12 eV/Å. Atoms tagged 0 stayed where the potentials put them, and those tagged 2 moved as one body. A threshold shift is the vacuum step of a blank, which is the same stack with a layer of HfO₂, less this stack's. The learned potential is poor for open 4f shells, so it melted Y in place of Gd, and only the DFT relaxation tells the two apart. There Gd is trivalent, with its 4f electrons held in the core, so their levels are left out of the gap. Our DFT code has no PAW file of Eu, Gd or Yb with 4f in the core, so VASP calculated these cells. The undoped ones are our DFT code's.", "check_against_measurements": "This method missed its check: for six elements, differences between mean shifts were 0.32 V off, where 0.25 was allowed and predicting no change gives 0.44. That supports a large change's direction, and not its size. The other quantities are unchecked. No measured shift was compared for Ba. Measured with Gd alone, in other stacks: about −0.35 V from a cap of unknown dose, though +0.11 V without the gate's silicon overlayer (Caraveo-Frescas et al., Applied Physics Letters, 2012).", "limits": "There is no silicon channel, gate metal or fixed charge, and the layer was put at the interface by hand. The potentials have no explicit long-range electrostatics. PET-MAD's energies favour large dipoles more than r²SCAN's do, so it probably exaggerates differences between layers. The slab's free faces can set its gap. The melt's height is fixed by an assumed volume for each oxide, which the added thickness mostly repeats.", "note": "This is one small glass. Its step scatters from glass to glass by 0.6 to 1.2 V, depending on the layer, so only the mean of many is a prediction. A state's shares are of its weight inside VASP's PAW spheres, and another division would give other shares.", "zero_of_the_shifts": "The blank only adds HfO₂ to HfO₂, which should shift nothing, yet its vacuum step lies 0.26 ± 0.05 V from that of the stack with no layer, for an unknown cause. So the zero of these shifts is unsure by about that much, and those from the blank were mostly more negative than the measured ones.", "threshold_shift_of_all_cells_V": {"mean": -0.857, "standard_error": 0.074, "cells": 128, "mean_from_the_stack_with_no_layer": -0.592}, "r2SCAN": {"vacuum_step_hafnia_less_silica_eV": 0.295, "slab_gap_eV": 3.327, "highest_filled_state_shares": {"Si": 0.0, "O": 0.95, "Hf": 0.05, "Gd": 0.0, "Ba": 0.0}, "lowest_empty_state_shares": {"Si": 0.02, "O": 0.22, "Hf": 0.36, "Gd": 0.37, "Ba": 0.02}, "threshold_shift_V": -1.7, "largest_force_left_eV_per_angstrom": 0.132, "dopants": {"Ba": {"effective_coordination_number": 5.19, "oxygen_bond_angstrom": 2.729, "share_of_its_oxygens_on_Si": 0.64, "share_of_its_oxygens_on_Hf": 0.55}, "Gd": {"effective_coordination_number": 5.13, "oxygen_bond_angstrom": 2.275, "share_of_its_oxygens_on_Si": 0.54, "share_of_its_oxygens_on_Hf": 0.46}}, "Si_O_Si_bridges": 41, "oxygens_on_one_Si": 14, "O_O_bonds": 0}, "structure_from_the_learned_potentials": {"cell_angstrom": [10.5, 10.5, 29.0], "elements": "Si O Si O O Si Si O Si O O O O Si O Si O O O O Si O Si O O Si Si Si O O O O Si O O Si O O O Si O O O Si O Si O O O O O O O Si Si O O O O O O O Si Si Si O Si O O Si O O O Hf O O O Hf Hf O Hf O O O O O O O O O O Hf O O O Hf O O O Hf O O O O O Hf O O O Hf O Hf O Hf Hf O Hf O O O O O Hf Hf O Hf Hf O O O Hf O Hf Hf O O Hf O O O Hf O Hf Hf Gd Gd O O O Gd O Gd Ba O O Gd O Gd O O O Ba O", "tags": "0000110001101111111110100001111010101101010011010100110011100000000011001221112122121221222111111121221122212212212212111222111122122112212221111111111111111111111", "positions_angstrom": [[4.75, 7.036, 8.468], [2.42, 5.132, 5.722], [0.911, 1.338, 5.987], [9.968, 1.146, 5.218], [5.764, 2.557, 11.147], [7.315, 5.636, 9.109], [4.015, 5.354, 6.1], [6.361, 6.863, 8.678], [9.177, 10.267, 5.651], [10.085, 8.166, 9.416], [5.405, 0.324, 12.019], [8.077, 5.046, 7.821], [3.217, 1.738, 11.354], [5.054, 9.205, 12.154], [6.234, 4.675, 9.851], [2.388, 8.492, 13.15], [2.528, 4.169, 10.412], [1.57, 9.82, 12.742], [4.541, 1.006, 9.333], [2.15, 8.695, 9.329], [1.43, 4.64, 9.279], [4.184, 5.686, 7.709], [3.087, 8.066, 10.47], [8.884, 2.545, 7.933], [4.571, 6.675, 5.312], [6.017, 2.934, 6.075], [1.333, 4.062, 6.316], [4.698, 1.33, 10.9], [1.901, 7.572, 14.367], [6.031, 4.651, 12.66], [5.029, 4.39, 15.202], [9.097, 10.41, 7.291], [2.137, 1.303, 16.113], [2.568, 8.235, 5.331], [4.144, 9.227, 10.816], [8.727, 3.839, 6.959], [9.872, 0.692, 9.701], [7.067, 0.781, 9.52], [7.56, 3.459, 5.87], [6.531, 3.987, 11.261], [10.188, 4.301, 6.322], [4.026, 8.922, 13.392], [1.618, 2.688, 5.481], [0.97, 7.788, 8.684], [1.428, 6.231, 8.934], [9.343, 4.873, 11.081], [4.386, 8.223, 7.408], [9.834, 5.423, 12.479], [6.209, 0.022, 7.327], [6.416, 8.4, 12.172], [0.701, 8.116, 7.149], [10.209, 9.089, 5.13], [10.452, 4.325, 9.972], [2.623, 3.215, 11.744], [6.171, 10.5, 5.697], [0.667, 1.459, 7.587], [8.4, 5.992, 10.269], [2.573, 1.697, 17.644], [4.056, 6.927, 9.89], [5.818, 1.536, 5.235], [7.659, 10.104, 5.121], [1.819, 3.884, 7.837], [4.148, 8.184, 5.785], [5.887, 1.155, 8.436], [1.2, 8.951, 5.845], [4.926, 4.071, 5.682], [9.696, 1.158, 8.177], [5.078, 9.391, 5.195], [8.15, 3.64, 11.351], [5.082, 3.713, 13.706], [1.77, 10.483, 5.857], [5.759, 2.565, 7.645], [1.536, 7.167, 17.809], [4.264, 2.474, 23.455], [0.264, 9.478, 21.867], [7.183, 6.704, 17.907], [8.81, 9.957, 11.82], [6.041, 2.445, 19.377], [6.93, 7.724, 22.352], [0.67, 9.773, 18.305], [4.266, 5.973, 23.454], [3.121, 0.725, 23.877], [1.818, 0.825, 20.27], [5.563, 7.722, 23.824], [3.216, 2.325, 15.401], [0.266, 5.976, 21.866], [5.514, 9.477, 21.868], [6.648, 7.71, 20.238], [0.311, 4.224, 23.821], [8.04, 2.474, 22.063], [8.042, 5.974, 22.061], [7.83, 8.414, 17.016], [4.088, 2.984, 19.339], [8.644, 4.172, 16.794], [2.534, 4.421, 17.685], [6.058, 5.928, 19.462], [0.072, 2.401, 18.673], [3.927, 9.497, 19.076], [8.37, 4.224, 23.874], [2.408, 5.871, 19.066], [5.511, 2.475, 21.868], [3.122, 7.725, 23.876], [2.485, 10.247, 15.883], [1.478, 7.66, 20.201], [0.261, 2.473, 21.864], [9.515, 2.473, 23.451], [3.119, 4.225, 23.879], [6.473, 0.657, 20.188], [5.561, 4.223, 23.824], [9.518, 9.473, 23.455], [6.243, 9.418, 17.663], [9.515, 5.973, 23.452], [0.314, 0.725, 23.823], [9.419, 0.586, 15.023], [1.679, 4.224, 22.35], [2.792, 9.475, 22.064], [5.799, 9.396, 19.603], [5.514, 5.974, 21.867], [7.07, 4.191, 20.032], [9.988, 9.298, 14.661], [5.552, 1.952, 17.472], [8.372, 0.726, 23.879], [4.266, 9.474, 23.453], [6.929, 0.724, 22.353], [9.712, 7.672, 16.977], [10.198, 7.525, 18.895], [9.105, 3.813, 18.634], [8.087, 2.032, 18.838], [2.789, 2.475, 22.066], [2.793, 5.973, 22.064], [4.146, 3.343, 17.039], [5.562, 0.726, 23.826], [1.678, 0.724, 22.349], [2.122, 9.5, 19.637], [8.77, 9.072, 19.068], [8.041, 9.475, 22.07], [1.68, 7.724, 22.35], [8.711, 0.07, 16.872], [8.372, 7.722, 23.878], [0.313, 7.726, 23.822], [6.928, 4.224, 22.35], [5.632, 4.623, 17.814], [9.404, 0.48, 18.631], [2.077, 2.61, 19.381], [8.426, 9.449, 9.78], [8.218, 8.464, 13.44], [2.394, 7.521, 11.808], [1.176, 2.843, 12.31], [4.206, 6.498, 19.291], [6.913, 5.338, 16.191], [1.701, 4.369, 20.226], [0.332, 0.763, 11.811], [5.169, 0.201, 15.543], [5.897, 2.326, 13.841], [0.584, 1.604, 15.71], [1.118, 8.537, 16.1], [9.789, 5.642, 19.133], [7.46, 1.304, 12.481], [9.45, 1.677, 13.341], [7.55, 10.428, 14.267], [7.373, 7.475, 15.292], [0.704, 4.342, 14.329], [3.6, 3.81, 12.925]]}, "structure_after_r2SCAN": {"cell_angstrom": [10.5, 10.5, 29.0], "elements": "Si O Si O O Si Si O Si O O O O Si O Si O O O O Si O Si O O Si Si Si O O O O Si O O Si O O O Si O O O Si O Si O O O O O O O Si Si O O O O O O O Si Si Si O Si O O Si O O O Hf O O O Hf Hf O Hf O O O O O O O O O O Hf O O O Hf O O O Hf O O O O O Hf O O O Hf O Hf O Hf Hf O Hf O O O O O Hf Hf O Hf Hf O O O Hf O Hf Hf O O Hf O O O Hf O Hf Hf Gd Gd O O O Gd O Gd Ba O O Gd O Gd O O O Ba O", "tags": "0000110001101111111110100001111010101101010011010100110011100000000011001221112122121221222111111121221122212212212212111222111122122112212221111111111111111111111", "positions_angstrom": [[4.75, 7.036, 8.468], [2.42, 5.132, 5.722], [0.911, 1.338, 5.987], [9.968, 1.146, 5.218], [5.643, 2.658, 11.077], [7.31, 5.646, 9.085], [4.015, 5.354, 6.1], [6.361, 6.863, 8.678], [9.177, 10.267, 5.651], [10.092, 8.175, 9.424], [5.28, 0.45, 12.0], [8.077, 5.046, 7.821], [3.1, 1.823, 11.27], [5.094, 9.307, 12.071], [6.201, 4.681, 9.748], [2.479, 8.583, 13.156], [2.462, 4.242, 10.396], [1.727, 9.932, 12.706], [4.509, 1.026, 9.294], [2.159, 8.679, 9.32], [1.379, 4.654, 9.256], [4.184, 5.686, 7.709], [3.104, 8.082, 10.473], [8.884, 2.545, 7.933], [4.571, 6.675, 5.312], [6.017, 2.934, 6.075], [1.333, 4.062, 6.316], [4.591, 1.423, 10.853], [1.928, 7.79, 14.424], [5.936, 4.838, 12.532], [4.887, 4.634, 15.084], [9.097, 10.41, 7.291], [1.955, 1.629, 16.099], [2.568, 8.235, 5.331], [4.175, 9.248, 10.743], [8.727, 3.839, 6.959], [9.851, 0.704, 9.699], [7.036, 0.815, 9.561], [7.56, 3.459, 5.87], [6.435, 4.071, 11.197], [10.188, 4.301, 6.322], [4.141, 8.932, 13.342], [1.618, 2.688, 5.481], [0.97, 7.788, 8.684], [1.393, 6.229, 8.884], [9.29, 4.897, 11.064], [4.386, 8.223, 7.408], [9.767, 5.452, 12.458], [6.209, 0.022, 7.327], [6.53, 8.634, 11.954], [0.701, 8.116, 7.149], [10.209, 9.089, 5.13], [10.391, 4.346, 9.94], [2.546, 3.302, 11.73], [6.171, 10.5, 5.697], [0.667, 1.459, 7.587], [8.367, 6.03, 10.25], [2.352, 2.048, 17.622], [4.048, 6.923, 9.887], [5.818, 1.536, 5.235], [7.659, 10.104, 5.121], [1.819, 3.884, 7.837], [4.148, 8.184, 5.785], [5.887, 1.155, 8.436], [1.2, 8.951, 5.845], [4.926, 4.071, 5.682], [9.696, 1.158, 8.177], [5.078, 9.391, 5.195], [8.055, 3.7, 11.302], [5.017, 3.917, 13.626], [1.77, 10.483, 5.857], [5.759, 2.565, 7.645], [1.184, 7.477, 17.726], [3.789, 2.884, 23.356], [-0.212, 9.887, 21.767], [6.913, 7.087, 17.886], [8.865, 10.082, 11.83], [5.732, 2.842, 19.345], [6.454, 8.134, 22.253], [0.371, 10.134, 18.221], [3.791, 6.382, 23.354], [2.645, 1.134, 23.777], [1.382, 1.232, 20.187], [5.088, 8.132, 23.725], [2.924, 2.743, 15.365], [-0.21, 6.386, 21.767], [5.039, 9.886, 21.769], [6.212, 8.128, 20.148], [-0.164, 4.634, 23.722], [7.564, 2.884, 21.964], [7.567, 6.384, 21.962], [7.494, 8.792, 17.03], [3.796, 3.416, 19.252], [8.374, 4.471, 16.743], [2.221, 4.788, 17.647], [5.659, 6.341, 19.373], [-0.176, 2.771, 18.502], [3.524, 9.9, 19.006], [7.895, 4.634, 23.775], [2.025, 6.24, 19.023], [5.036, 2.885, 21.768], [2.647, 8.135, 23.776], [2.396, 10.61, 15.813], [1.084, 8.055, 20.106], [-0.215, 2.883, 21.764], [9.04, 2.883, 23.352], [2.644, 4.634, 23.78], [6.063, 1.053, 20.116], [5.086, 4.633, 23.724], [9.043, 9.883, 23.355], [5.906, 9.812, 17.622], [9.04, 6.383, 23.352], [-0.162, 1.135, 23.724], [9.205, 0.882, 14.979], [1.204, 4.634, 22.251], [2.317, 9.885, 21.965], [5.38, 9.807, 19.536], [5.039, 6.383, 21.768], [6.617, 4.616, 19.977], [9.94, 9.677, 14.545], [5.306, 2.417, 17.419], [7.897, 1.136, 23.779], [3.791, 9.884, 23.354], [6.454, 1.134, 22.254], [9.403, 8.14, 16.843], [9.883, 7.908, 18.754], [8.885, 4.153, 18.567], [7.832, 2.419, 18.886], [2.314, 2.885, 21.966], [2.318, 6.383, 21.965], [3.865, 3.76, 17.004], [5.087, 1.136, 23.726], [1.203, 1.133, 22.25], [1.753, 9.903, 19.624], [8.463, 9.467, 18.965], [7.566, 9.884, 21.971], [1.205, 8.134, 22.251], [8.397, 0.487, 16.804], [7.896, 8.131, 23.779], [-0.162, 8.135, 23.723], [6.453, 4.634, 22.251], [5.238, 5.147, 17.684], [9.127, 0.86, 18.552], [1.8, 2.992, 19.324], [8.382, 9.411, 9.855], [8.192, 8.641, 13.49], [2.429, 7.578, 11.834], [1.116, 2.935, 12.325], [3.806, 6.902, 19.216], [6.671, 5.706, 16.111], [1.304, 4.719, 20.142], [0.344, 0.814, 11.85], [5.029, 0.617, 15.456], [5.86, 2.548, 13.751], [0.383, 1.844, 15.693], [0.99, 8.888, 16.038], [9.521, 6.016, 18.982], [7.424, 1.42, 12.3], [9.344, 1.908, 13.289], [7.43, 10.623, 14.17], [7.086, 7.852, 15.282], [0.533, 4.354, 14.388], [3.558, 3.913, 12.84]]}, "run_times": ["melt and quench of 2 cells with the learned potential PET-MAD, 64 runs (163 atoms): 2,073 to 5,103 s each on 4 vCPUs (AMD EPYC, Intel Xeon).", "r²SCAN relaxation in VASP, 128 runs (163 atoms): 1,079 to 4,768 s each on 16 vCPUs (AMD EPYC, Intel Xeon).", "HSE06 single point in VASP, 4 runs (163 atoms): 1,829 to 2,457 s each on 16 vCPUs (AMD EPYC, Intel Xeon)."]}